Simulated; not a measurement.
{"formula": "HfNiSn", "space_group": "F-43m", "property": "self-trapping of a carrier as a small polaron", "of": {"carrier": "hole"}, "method": {"name": "r²SCAN supercell at one k-point, searched from several distortions in PBEsol, with the carrier's self-interaction avoided by taking its energy from an orbital of the distorted, neutral cell and its forces from a run with a twentieth of it", "program": "VASP 6.6.1, with our DFT code for the permittivities", "known_error": "In 34 cases in oxides and halides, of which only three were free holes, it agreed with measurement on whether a carrier traps itself."}, "notes": ["The values leave out spin–orbit coupling.", "The remaining notes are on the crystal's structure and ground state.", "In an intermetallic compound, boride, carbide or silicide of a transition metal, the gap in r²SCAN can be too wide as well as too narrow."], "caution": "The crystal's structure or ground state is in some doubt; see the notes after the results.", "structure": {"cell": {"a": 6.077}, "sites": [["Hf", "4a", 0, 0, 0], ["Ni", "4c", 0.25, 0.25, 0.25], ["Sn", "4b", 0.5, 0.5, 0.5]], "relaxed_in": "r²SCAN", "starting_structure": "a calculated one from the Materials Project"}, "values": {"trapping_energy_eV": 0.0}, "ground_state": {"method": "r²SCAN", "program": "our DFT code", "energy_above_hull_meV_per_atom": 0, "magnetic_order": "none"}, "notes_on_the_results": {"notes": ["The supercell has 48 atoms, and its images lie 10.5 Å apart. In that cell, at one mean-value k-point, away from Γ, VASP relaxed three starting distortions with PBEsol, in which none bound the hole, and then the likeliest of them with r²SCAN. In r²SCAN, at that k-point, the undistorted cell's highest filled orbital is 57% on Hf, 25% on Ni and 17% on Sn, counting only what lies within spheres about the atoms.", "No self-trapped hole was found. From the likeliest starting structure it spread too far to count as localised in both functionals, even when the forces that it exerts on the atoms were artificially increased. So the trapping energy is given as 0. A large polaron, wider than the cell, isn't ruled out.", "A starting distortion around a single atom was calculated for Hf, Ni and Sn. The ions of Ni are kept low-spin, and the method hasn't been tested on them.", "The remaining notes are on the crystal's structure and ground state.", "Learned potentials relaxed some other structures of this formula and put them higher, and DFT didn't calculate them, so one may still be lower."]}, "run_times": {"this_property": ["Our DFT code, r²SCAN single point (3 atoms, 6×6×6 k-mesh): 5 s on 4 vCPUs (AMD EPYC).", "Our DFT code, r²SCAN DFPT Γ-point phonons, permittivity and Born charges with their ground state (3 atoms, 7×7×7 k-mesh, further k-points of its own for the field's response): 38 s on 4 vCPUs (Intel Xeon Platinum 8259CL)."]}}